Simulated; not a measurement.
{"layers_of": "NH3", "formula": "H3N", "series": "Only the coverage changes.", "face": "NiSi₂(111)", "about": "Part of a network of reactions for the thermal atomic layer deposition of NiSi2 on itself. The slab was cut from the crystal at rev-vdW-DF2's lattice (a = 5.437 Å), and is 10.9 Å thick, with its lowest 50% of atoms held and Si outermost. In rev-vdW-DF2 it had the lowest surface energy of 18 endings of 9 low-index faces that aren't polar, each in its smallest cell, at chemical potentials midway between those of the film's equilibria with its two neighbouring solids. In rev-vdW-DF2's tests of this slab with Cl, CO and an adatom, a finer k-mesh than the energies' moved an energy of adsorption by up to 0.02 eV (2.5%), a wider cell (where the site was the same) by 0.009 eV (1.1%), and more held layers by 0.01 eV (1.2%), where the percentages are of those energies' mean size.", "method": "Plane-wave PAW DFT in our DFT code. rev-vdW-DF2 made the structures and vibrations, from starts that learned potentials proposed, and r²SCAN+rVV10, optB88-vdW and RPBE are single points on those structures. optB88-vdW is close kin to rev-vdW-DF2, so their agreement shows little. RPBE has no dispersion, so it binds large fragments too weakly, to the slab and to each other. A star marks what is adsorbed. Energies are electronic, with no zero-point energy unless they say so. PET-MAD ran with D3 dispersion. The slab is Ni36Si72, with its lowest 54 atoms held, in a cell of 1.15 nm² by 27.5 Å, with a dipole correction. Its k-mesh is 2×2 shifted for structures and 3×3 shifted for energies, which are extrapolated from a Gaussian smearing of 0.2 eV. Each energy had a search for lower electronic states. rev-vdW-DF2's also tested for a magnet, and the other methods have spin only where it found one. Each layer is the lowest that was found with every copy whole and touching the slab, and with no atom of the slab over about 1.8 Å from its site. It has to repeat with the cell, so an order that doesn't fit is missed. Copies may not come within bonding distance, of about 1.25 single bonds, except by metal, Si or B atoms, or as bare P. Nothing here tests a layer against breaking up, or against a compound of the film.", "known_errors": ["Against 9 binding energies of H, O and small molecules on Ru, Rh and Ir, derived from measurements, the mean absolute error was 0.33 eV (29% of the mean size) in rev-vdW-DF2, 0.49 (43%) in r²SCAN+rVV10, 0.33 (29%) in optB88-vdW and 0.29 (25%) in RPBE. In rev-vdW-DF2, all of them were too strong. RPBE's error is mostly that of NH₃ and two alkanes, which it binds too weakly or not at all. In rev-vdW-DF2, 7 differences between them of over 0.2 eV (0.61 on average) were 25% off, and 100% had the right sign. So rev-vdW-DF2 missed our pass mark (0.2 eV and 25%, with differences under 50% off and 85% right in sign). Trends between faces are barely tested. No measured case had a halogen, a precursor or a large ligand, or was on Mo or a compound.", "Against the 7 densest layers seen in vacuum on Ru and Rh, the mean absolute error was 0.10 of a layer (17% of the mean size) in rev-vdW-DF2, 0.14 (23%) in r²SCAN+rVV10, 0.10 (17%) in optB88-vdW and 0.08 (14%) in RPBE. Ours end where one more molecule binds by under 30 kT, partly at assumed temperatures, and Cl's and Br's were 56% and 31% too dense in rev-vdW-DF2, though slow sticking may limit the measured ones. Against 2 measured falls of binding with coverage on Ru, the mean absolute error was 0.18 eV (41% of the mean size) in rev-vdW-DF2, 0.15 (34%) in r²SCAN+rVV10, 0.18 (40%) in optB88-vdW and 0.07 (16%) in RPBE. So rev-vdW-DF2 met our pass mark (20% in the layers, and 0.2 eV and 50% in the falls). No measured case was of a large ligand, or on Mo or a compound.", "For 42 random fragments and faces, a search twice as long from another seed differed by 0.010 eV a copy on average over 216 counts (4% of their mean change with coverage), and 0.24 at worst, where no atom of the slab had moved by over 0.8 Å. Where one had, it was 0.037 eV a copy on average over 69 counts (11% of their mean change with coverage), and 0.23 at worst.", "In 54 random cases with no spin in the narrower cells, VASP's r²SCAN+rVV10 gave the changes in a copy's mean energy with coverage within 0.011 eV of this program's on average (2.4% of their mean size), and 0.05 eV at worst."], "search": "At each count the learned potential PET-MAD began 80 to 96 relaxations, of ordered and random arrangements and of changes to the lowest. Another learned potential also ranked the lowest, with short anneals. DFT relaxed up to 4 of each count, and a lower one may exist.", "reaction": "NH3(g) → NH3*", "how_to_read": "A further copy's energy is the mean for those added since the row before. Structures have z from the clean slab's highest atom, and leave out H. Distances between copies leave out H. Only the last listed copy vibrates, with everything else still, and it needn't be a typical one.", "clean_face_in_rev-vdW-DF2": {"sides_Å": [[11.53, 0.0], [-5.77, 9.99]], "repeats_of_its_smallest_cell": 9, "work_function_eV": 4.74, "highest_atoms_Å": "Si 0.06 2.19 -1.44; Si -1.87 5.52 -1.44; Si -3.79 8.85 -1.44; Si 3.90 2.19 -1.44; Si 1.98 5.52 -1.44; Si 0.06 8.85 -1.44; Si 7.75 2.19 -1.44; Si 5.82 5.52 -1.44; Si 3.90 8.85 -1.44; Ni 1.98 1.08 -0.72; Ni 0.06 4.41 -0.73; Ni -1.87 7.74 -0.72; Ni 5.82 1.08 -0.72; Ni 3.90 4.41 -0.72; Ni 1.98 7.74 -0.72; Ni 9.67 1.08 -0.72; Ni 7.75 4.41 -0.72; Ni 5.82 7.74 -0.72; Si 5.82 9.96 0.00; Si 9.67 3.30 0.00; Si 7.75 6.63 0.00; Si -1.87 9.96 0.00; Si 1.98 3.30 0.00; Si 0.06 6.63 0.00; Si 1.98 9.96 0.00; Si 5.82 3.30 0.00; Si 3.90 6.63 0.00"}, "layers": [{"copies": 1, "per_nm²": 0.9, "each_further_copy_eV": {"rev-vdW-DF2": -0.77, "r²SCAN+rVV10": -0.95, "optB88-vdW": -0.75, "RPBE": -0.38, "range": "0.57 eV, 80% of their mean size (0.20 eV without RPBE)", "signs": "agree"}, "in_rev-vdW-DF2": {"copies_by_their_bonds": {"N to 1 Si": 1}, "bonds_to_the_slab_Å": {"N–Si": "1.99"}, "mean_bader_charge_e": 0.02, "work_function_eV": 3.77, "largest_move_of_a_slab_atom_Å": 0.09, "the_last_copy's_wavenumbers_cm-1": "78 81 118 323 693 694 1238 1559 1560 3259 3381 3383", "structure_Å": "N 5.82 3.30 1.89"}}, {"copies": 4, "per_nm²": 3.5, "each_further_copy_eV": {"rev-vdW-DF2": -0.46, "r²SCAN+rVV10": -0.58, "optB88-vdW": -0.44, "RPBE": -0.04, "range": "0.54 eV, 142% of their mean size (0.14 eV without RPBE)", "signs": "agree"}, "mean_of_all_copies_eV": {"rev-vdW-DF2": -0.54, "r²SCAN+rVV10": -0.67, "optB88-vdW": -0.52, "RPBE": -0.12}, "in_rev-vdW-DF2": {"copies_by_their_bonds": {"N to 1 Si": 4}, "bonds_to_the_slab_Å": {"N–Si": "2.01 to 2.04"}, "to_the_nearest_other_copy_Å": "4.27 to 4.32", "mean_bader_charge_e": -0.06, "work_function_eV": 2.2, "largest_move_of_a_slab_atom_Å": 0.1, "the_last_copy's_wavenumbers_cm-1": "71 99 127 297 671 683 1189 1533 1546 3203 3320 3375", "structure_Å": "N 3.89 0.00 1.97; N 2.42 9.82 1.87; N 1.86 3.76 1.87; N 7.41 6.30 1.87"}}, {"copies": 5, "per_nm²": 4.3, "each_further_copy_eV": {"rev-vdW-DF2": -0.02, "r²SCAN+rVV10": -0.01, "optB88-vdW": -0.01, "RPBE": 0.43, "range": "0.45 eV, 383% of their mean size (0.01 eV without RPBE)", "signs": "too near zero to tell"}, "mean_of_all_copies_eV": {"rev-vdW-DF2": -0.44, "r²SCAN+rVV10": -0.54, "optB88-vdW": -0.42, "RPBE": -0.01}, "in_rev-vdW-DF2": {"copies_by_their_bonds": {"N to 1 Si": 5}, "bonds_to_the_slab_Å": {"N–Si": "2.03 to 2.04"}, "to_the_nearest_other_copy_Å": "4.10 to 4.20", "mean_bader_charge_e": -0.1, "work_function_eV": 2.13, "largest_move_of_a_slab_atom_Å": 0.12, "the_last_copy's_wavenumbers_cm-1": "67 71 215 265 627 630 1126 1547 1549 3182 3324 3325", "structure_Å": "N 7.95 6.09 1.89; N 1.40 3.37 1.89; N 3.88 6.66 1.96; N 2.32 10.44 1.89; N -1.89 9.97 1.96"}}, {"copies": 6, "per_nm²": 5.2, "each_further_copy_eV": {"rev-vdW-DF2": 0.15, "r²SCAN+rVV10": 0.2, "optB88-vdW": 0.16, "RPBE": 0.63, "range": "0.48 eV, 168% of their mean size (0.05 eV without RPBE)", "signs": "agree"}, "mean_of_all_copies_eV": {"rev-vdW-DF2": -0.34, "r²SCAN+rVV10": -0.42, "optB88-vdW": -0.32, "RPBE": 0.1}, "in_rev-vdW-DF2": {"copies_by_their_bonds": {"N to 1 Si": 6}, "bonds_to_the_slab_Å": {"N–Si": "2.04"}, "to_the_nearest_other_copy_Å": "3.84", "mean_bader_charge_e": -0.15, "work_function_eV": 2.23, "largest_move_of_a_slab_atom_Å": 0.14, "the_last_copy's_wavenumbers_cm-1": "85 86 245 266 612 613 1123 1548 1551 3156 3292 3292", "structure_Å": "N 1.96 9.97 1.96; N 1.96 3.31 1.96; N -5.73 9.97 1.96; N 5.80 3.30 1.96; N 0.03 6.64 1.96; N 7.72 6.63 1.96"}}], "denser_layers": "With 9 copies DFT's relaxations left no such layer: a copy rose out of contact with the slab (1 start). So the last row is where the search ended, and a real layer may saturate before or after it.", "whether_the_methods_agree_on_further_copies": {"margin_eV": 0.05, "on_each_member's_sign": {"agree": 2, "disagree": 0, "too_close_to_tell": 2}, "on_each_pair's_order": {"agree": 6, "disagree": 0}}, "at_equilibrium": {"about": "Which of these counts, or none, has the lowest free energy under 10 Pa of NH3 as an ideal gas. Every copy is given the last one's harmonic vibrations, or the nearest row's where that copy isn't bound as most are, with modes under 50 cm⁻¹ raised to that. The entropy of their arrangement is left out, so it's rough, and it says nothing of how fast the layer forms, or of whether it reacts instead.", "°C": [200, 300, 400], "copies": {"rev-vdW-DF2": [0, 0, 0], "r²SCAN+rVV10": [0, 0, 0], "optB88-vdW": [0, 0, 0], "RPBE": [0, 0, 0]}, "the_next_lowest_in_rev-vdW-DF2": ["1, at +0.36 eV a cell", "1, at +0.58 eV a cell", "1, at +0.80 eV a cell"]}, "run_times": ["a search for a fragment's layers with the learned potential PET-MAD (152 atoms): 3,857 s on 16 vCPUs (AMD EPYC).", "anneals by molecular dynamics, and relaxations with a learned potential, and not DFT, 5 runs (112 to 144 atoms): 107 to 124 s each on one shared H100.", "relaxations with a learned potential, and not DFT, 5 runs (112 to 144 atoms): 1 to 4 s each on one shared H100.", "rev-vdW-DF2 relaxation of a slab in our DFT code, 17 runs (108 to 144 atoms): 33 to 614 s each on 16 vCPUs (AMD EPYC, Intel Xeon).", "rev-vdW-DF2 single point on a slab in our DFT code, with a search for lower electronic states, 6 runs (108 to 132 atoms): 26 to 474 s each on 16 vCPUs (AMD EPYC).", "r²SCAN+rVV10 single point on a slab in our DFT code, with a search for lower electronic states, 5 runs (108 to 132 atoms): 128 to 256 s each on 16 vCPUs (AMD EPYC).", "optB88-vdW single point on a slab in our DFT code, with a search for lower electronic states, 5 runs (108 to 132 atoms): 47 to 77 s each on 16 vCPUs (AMD EPYC).", "RPBE single point on a slab in our DFT code, with a search for lower electronic states, 5 runs (108 to 132 atoms): 39 to 62 s each on 16 vCPUs (AMD EPYC).", "rev-vdW-DF2 force constants of an adsorbate by finite differences in our DFT code, 4 runs (112 to 132 atoms): 406 to 607 s each on 16 vCPUs (AMD EPYC)."]}